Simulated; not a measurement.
{"formula": "Li2FeSiO4", "space_group": "Pmn2_1", "property": "band gap and magnetic moments under pressure", "method": {"name": "r²SCAN+U (U = 2.5 eV on Fe), from cells of slightly less and more volume with the shape and atoms relaxed, at 0 K", "program": "dft", "known_error": "In our tests of r²SCAN on nine mostly stiff crystals without moments, the gap's dE/d ln V was on average 1.0 eV from the measured one and its dE/dP 7 meV per GPa, though a soft crystal's error per GPa can be many times that, and those tests say nothing of a magnet's slopes."}, "notes": ["The remaining notes are on the crystal's structure and ground state.", "In our tests on oxides, the gap in r²SCAN with a U missed measured ones by 0.5 eV on average, and was about as often too wide as too narrow.", "r²SCAN+U can choose the wrong magnetic order, or give one to a crystal that really has none."], "caution": "The crystal's structure or ground state is in some doubt; see the notes after the results.", "structure": {"cell": {"a": 6.282, "b": 5.305, "c": 4.926}, "sites": [["Li", "4b", 0.25, 0.1689, 0], ["Fe", "2a", 0, 0.3211, 0.493], ["Si", "2a", 0, 0.6695, 0.0091], ["O", "2a", 0, 0.3737, 0.9115], ["O", "2a", 0, 0.6795, 0.3406], ["O", "4b", 0.2136, 0.8144, 0.898]], "relaxed_in": "r²SCAN+U (U = 2.5 eV on Fe)", "starting_structure": "a measured one from the Crystallography Open Database"}, "values": {"gap_slope_with_pressure_meV_per_GPa": 23.8, "gap_slope_with_log_volume_eV": -2.22, "least_direct_gap_slope_with_log_volume_eV": -2.22, "log_moment_slope_with_log_volume": 0.03, "hydrostatic_bulk_modulus_GPa": 93.5}, "ground_state": {"method": "r²SCAN+U", "program": "dft", "energy_above_hull_meV_per_atom": 0, "band_gap_eV": 3.08, "magnetic_order": "antiferromagnetic"}, "notes_on_the_results": {"notes": ["With 2% less and more volume (steps of 0.02 in ln V), and the shape and atoms relaxed, in the same magnetic order, the pressure changes by +1.95 and −1.79 GPa, which is a bulk modulus of 93.5 GPa. Each 1% of volume changes a by 0.12%, b by 0.46% and c by 0.43%.", "The r²SCAN+U gap changes by +44 meV when squeezed and by −45 meV when stretched, so dE/d ln V is −2.22 eV and dE/dP is 23.8 meV per GPa.", "The gap stays direct, so the least direct gap has nearly the same slope.", "The integral of the spin density's size, which is 0.50 μB per atom, changes by −0.06% when squeezed and by +0.06% when stretched, so d ln m/d ln V is 0.03.", "The remaining notes are on the crystal's structure and ground state.", "The lowest calculated mixture of competing phases rests on the fitted energy of Fe, with which that metal's compounds are usually off by 0.1 eV for each of its atoms, and seldom by over 0.3. Alloys and other metal-rich compounds of Fe are left out in r²SCAN+U, and one of them might lower the mixture."]}, "run_times": {"this_property": ["r²SCAN+U relaxation in a fixed cell, 7 runs (32 atoms, 120 k-points, spin-polarised): from 53 s (2 steps) to 1.9 min (5 steps) on 16 vCPUs, summing to 11 min.", "r²SCAN+U single point with band energies, 3 runs (32 atoms, 120 k-points, bands at 56 k-points, spin-polarised): 49 to 66 s each on 16 vCPUs (AMD EPYC), summing to 3.0 min.", "Together these used 3.6 vCPU-hours."]}}